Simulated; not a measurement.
{"formula": "Sc6SnGe2Te3", "space_group": "C2/m", "property": "optical response and colour of a metal", "method": {"name": "r²SCAN", "program": "dft", "known_error": "In our tests on 21 metals, its reflectance near 633 nm missed the measured one by 4 percentage points in the median, but by 19 to 28 in copper, TiN and AuAl₂, and in an earlier test by 38 in VN."}, "notes": ["The spectrum is that of independent particles, without local fields or spin–orbit coupling. The free electrons' damping isn't calculated, but taken as 0.1 eV. The transitions between bands are smeared by 0.1 eV, and their lifetimes, which would smooth peaks and dips, are left out.", "A reflectance is a flat surface's at normal incidence, and the colour is that of its mirror reflection in daylight. They and ε are means over polarisations. The film is free-standing and has that mean ε, and the sunlight is AM1.5G. The sphere is far smaller than the wavelength, and a value for a range is a mean over photon energy.", "The lowest plasmon is taken as the first energy at which ε₁ rises through zero with an ε₂ under 2, or under 5 if that zero is sharp. The strongest peak of energy loss can lie far higher. Over 8 eV ε₁ often grazes zero, so the plasmon can be many eV wide, and another zero could have counted. Its energy hasn't been tested against measurement."], "structure": {"cell": {"a": 17.906, "b": 4.05, "c": 8.257, "beta": 104.11}, "sites": [["Sc", "4i", 0.1664, 0, 0.1099], ["Sc", "4i", 0.1753, 0, 0.5658], ["Sc", "4i", 0.49, 0, 0.7507], ["Sn", "2a", 0, 0, 0], ["Ge", "4i", 0.3322, 0, 0.6637], ["Te", "2c", 0, 0, 0.5], ["Te", "4i", 0.3353, 0, 0.167]], "relaxed_in": "r²SCAN", "starting_structure": "a calculated one from the Alexandria database"}, "values": {"unscreened_plasma_energy_of_free_electrons_eV": 2.02, "least_unscreened_plasma_energy_over_polarisations_eV": 1.91, "polarisation_of_plasmon_and_onset": "in the direction in which the crystal conducts best", "lowest_plasmon_eV": 16.04, "interband_onset_eV": null, "reflectance_percent": {"450 nm": 41, "550 nm": 39, "633 nm": 43, "650 nm": 44}, "permittivity_at_633_nm": {"ε1": 5.1, "ε2": 14}, "interband_ε2": {"0.5 eV": 8.1, "0.75 eV": 11, "1 eV": 17, "1.25 eV": 18, "1.5 eV": 19, "2 eV": 14, "3 eV": 12, "5 eV": 7.2}, "colour_CIELAB": {"L*": 70, "a*": 4, "b*": -1, "C*": 4}, "sunlight_absorbed_by_an_opaque_piece_percent": 56, "daylight_through_a_10_nm_film_percent": 34, "width_of_hyperbolic_range_eV": 0.0, "absorption_of_a_small_sphere_in_water_um2_per_um3": {"400 to 700 nm": 14, "700 to 1350 nm": 5.0}, "mean_interband_ε2_from_800_to_2500_nm": 15}, "ground_state": {"method": "r²SCAN", "program": "dft", "energy_above_hull_meV_per_atom": 33, "magnetic_order": "none"}, "notes_on_the_results": {"notes": ["The free electrons' plasma energy is 2.02 eV (2.2 nearly perpendicular to the bc plane, 2.0 along b and 1.9 at 9° from c). The plasmon is given for light polarised in the direction in which the crystal conducts best. That polarisation's ε₁ first rises through zero at 0.46 eV, but with an ε₂ of 11 that is too damped to count as a plasmon. The lowest zero that is sharp, or has little loss, is the plasmon at 16.04 eV.", "Up to 8 eV, the mean ε₂ of the transitions between bands has a local peak of 19 at 1.4 eV. For light polarised in the direction in which the crystal conducts best, the ε₂ of the transitions between bands is already over 1 at 0.3 eV, the lowest energy that is looked at, so no onset is given. A clear window, in which it stays under 1 just above the plasmon, is looked for only where the plasmon lies under 5 eV.", "At 633 nm, depending on the polarisation, the reflectance runs from 42 to 45%, a contrast of 3 points.", "The absorption of a small sphere of it in water has no strong, clear peak between 0.5 and 5 eV, but rises to 63 μm² per μm³ by 5 eV. The sphere's plasmon needs ε₁ near −3.5 and a small ε₂.", "From 4.99 eV to 5.85 eV, ε₁ is negative for one polarisation and positive for another, and that is the widest of several such stretches. But to count as hyperbolic it has to be larger in size than ε₂ in both, and no such range is 0.05 eV wide. Within that stretch it comes nearest at 5.64 eV, where ε is −1.4 + 6.9i at 49° from a and 1.6 + 7.7i at 35° from c."]}, "run_times": {"this_property": ["r²SCAN single point with independent-particle optics (12 atoms, 240 k-points, 120-point k-mesh for the optics, 190 bands, k·p interpolation between the k-points): 61 s on 16 vCPUs (AMD EPYC)."]}}